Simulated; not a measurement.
{"formula": "Sc6Fe2Ag", "space_group": "Immm", "property": "magnetic ground state among collinear orders", "method": {"name": "r²SCAN", "program": "dft", "known_error": "On metals of V to Ni other than oxides and halides in our tests, it told rightly whether a magnet has a net moment or is an antiferromagnet in 82 of 96, made strong magnets' net moments 14% too large on average, and gave moments to 13 of 22 that have no magnetic order. Its competing phases and elements may have used any of our builds. Put on one zero, their energies agreed within 0.13 meV per atom in nine of ten, but about one magnetic run in fifty ended in another state."}, "notes": ["The moments are spins alone, and a site's is that within a sphere whose radius is about 0.4 of its atom's shortest bond.", "A label such as Sc1 counts that element's sites, in the structure's order.", "Moments that are too large can reverse the polarisation's sign, as they do in iron.", "r²SCAN puts the magnetic metals Cr, Fe and Co too low in energy beside many of their compounds, so one that has been made can seem unstable, most of all where that element is among its competing phases.", "In our tests r²SCAN made most magnetic metals' net moments too large, a few by over half. A weak moment can be several times too large, and even a large one may not be real."], "caution": "Some of these results are doubtful; see the notes after them.", "values": {"magnetic_order": "ferrimagnetic", "kind_of_order_is_decided_in_this_method": true, "net_moment_μB_per_formula_unit": 0.67, "magnetisation_T": 0.042, "site_moments_μB": {"Sc1": -0.23, "Sc2": -0.3, "Sc3": -0.35, "Fe1": 2.27, "Fe2": 2.05, "Ag1": -0.06, "Ag2": -0.04}, "spin_polarisation_at_fermi_level_percent": -32, "list_of_orders": [{"order": "parallel spins on Fe1 and Fe2", "energy_meV_per_magnetic_atom": 0}, {"order": "spins opposed in none of the Fe2–Fe2 pairs at 2.18 Å, none of the Fe1–Fe2 pairs at 3.73 Å, all at 5.66 Å and none of the Fe1–Fe1 pairs at 6.53 Å", "energy_meV_per_magnetic_atom": 11.1}, {"order": "spins opposed in none of the Fe2–Fe2 pairs at 2.18 Å, none of the Fe1–Fe2 pairs at 3.73 Å, half at 5.66 Å and none of the Fe1–Fe1 pairs at 6.53 Å", "energy_meV_per_magnetic_atom": 23}, {"order": "spins opposed in all of the Fe2–Fe2 pairs at 2.18 Å, none of the Fe1–Fe2 pairs at 3.73 Å, half at 5.66 Å and none of the Fe1–Fe1 pairs at 6.53 Å", "energy_meV_per_magnetic_atom": 94}]}, "structure": {"cell": {"a": 8.979, "b": 8.809, "c": 9.292}, "sites": [["Sc", "8l", 0, 0.2952, 0.2415], ["Sc", "8m", 0.2049, 0, 0.1823], ["Sc", "8n", 0.28, 0.3157, 0], ["Fe", "4g", 0, 0.1296, 0], ["Fe", "4i", 0, 0, 0.3825], ["Ag", "2b", 0, 0.5, 0.5], ["Ag", "2d", 0.5, 0, 0.5]], "relaxed_in": "r²SCAN", "starting_structure": "a calculated one from the Alexandria database"}, "ground_state": {"method": "r²SCAN", "program": "dft", "energy_above_hull_meV_per_atom": 67}, "notes_on_the_results": {"notes": ["By their coarse meshes of k-points, the list's energies can be several meV off.", "The polarisation is averaged over about 0.1 eV, and is negative since it favours the minority spin.", "The sites' moments are largely cancelled by an opposed spin that is spread over the other atoms and between them.", "This is the lowest state found from 26 collinear starts. The list's distances and energies, per Fe, are from rougher runs with fewer k-points, on the structure relaxed from parallel spins. With the two compared states relaxed and with the full k-points, the best other state whose large spins aren't parallel lies 5.1 meV per Fe higher. The list leaves out further states, from +33 up."]}}